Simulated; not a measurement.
{"formula": "Gd2Mo2O7", "space_group": "I4_1/a", "property": "electric field gradients and quadrupole couplings", "method": {"name": "r²SCAN+U (U = 2.7 eV on Mo)", "program": "dft", "known_error": "In our tests on 74 crystals, none a known magnet or with a U, 83 quadrupole couplings lay typically 10% from the measured ones, but small ones can be far off, and in four salts with nearly degenerate d orbitals Fe's Mössbauer splittings were mostly 1.6 to 3 times too large."}, "notes": ["The gradients are for atoms at rest. Vzz is the tensor's principal value of largest size. A coupling is the size of eQVzz/h, for the isotope's tabulated quadrupole moment Q (Stone, IAEA, INDC(NDS)-0833, 2021). A site's number counts its element's sites in the structure's order.", "Spin–orbit coupling is left out, which can move the gradients at and beside Gd. In our tests it moved some heavy elements' by next to nothing, and Bi's in Bi₂Se₃ by over half.", "The gradient at Gd is less sure than the known error says: in our tests on three metals, Gd's was 0.4 to 1.6 times the measured one.", "The gradients are those of the magnetic state, whose order, uneven filling of the orbitals or slight distortion can give a site a gradient or an asymmetry that the structure's symmetry forbids. Where it makes a site's atoms differ, the largest is given. An NQR line leaves out the hyperfine field of that order, which would split it.", "The remaining notes are on the crystal's structure and ground state.", "The gap in r²SCAN+U may be too narrow, but a U on Mo or W can also open a gap in a crystal that is really a metal.", "r²SCAN+U can choose the wrong magnetic order, or give one to a crystal that really has none.", "With a U, an order of the d orbitals can distort a crystal far more than it really does."], "caution": "Some of these results are doubtful; see the notes after them.", "values": {"sites": {"Gd": {"Vzz_1e21_V_per_m2": -21.6, "asymmetry": 0.62, "isotope": "155Gd", "quadrupole_coupling_size_MHz": 664, "highest_NQR_line_MHz": 353}, "Mo": {"Vzz_1e21_V_per_m2": 11.4, "asymmetry": 0.62, "isotope": "95Mo", "quadrupole_coupling_size_MHz": 6.06, "highest_NQR_line_MHz": 1.71}, "O1": {"Vzz_1e21_V_per_m2": 0.042, "asymmetry": 0.0, "Vzz_axis": "along c", "isotope": "17O", "quadrupole_coupling_size_MHz": 0.026, "highest_NQR_line_MHz": 0.008}, "O2": {"Vzz_1e21_V_per_m2": 1.98, "asymmetry": 0.81, "Vzz_axis": "at right angles to c", "isotope": "17O", "quadrupole_coupling_size_MHz": 1.23, "highest_NQR_line_MHz": 0.335}, "O3": {"Vzz_1e21_V_per_m2": -2.07, "asymmetry": 0.71, "Vzz_axis": "at 77° to its shortest bond (to Mo)", "isotope": "17O", "quadrupole_coupling_size_MHz": 1.28, "highest_NQR_line_MHz": 0.355}}}, "structure": {"origin_choice": 2, "cell": {"a": 7.346, "c": 10.361}, "sites": [["Gd", "8c", 0, 0, 0], ["Mo", "8d", 0, 0, 0.5], ["O", "4a", 0, 0.25, 0.125], ["O", "8e", 0, 0.25, 0.4153], ["O", "16f", 0.2086, 0.0366, 0.6328]], "relaxed_in": "r²SCAN+U (U = 2.7 eV on Mo)", "starting_structure": "a calculated one from the Materials Project"}, "ground_state": {"method": "r²SCAN+U", "program": "dft", "energy_above_hull_meV_per_atom": 0, "magnetic_order": "ferromagnetic"}, "notes_on_the_results": {"notes": ["By Löwdin's projections, O1's p orbital along the axis of Vzz holds 1.66 electrons, and the two across it 1.66 each on average; O2's p orbital along the axis of Vzz holds 1.62 electrons, and the two across it 1.69 each on average; O3's p orbital along the axis of Vzz holds 1.70 electrons, and the two across it 1.65 each on average. These counts move charge from anions to cations, so they compare only between sites with like neighbours, and to about 0.03 electron. So small an imbalance says little about the gradient.", "Where the asymmetry is near 1, Vzz's sign and axis say little.", "The remaining notes are on the crystal's structure and ground state.", "The crystal's relaxation began in space group Fd-3m with 22 atoms in the primitive cell, and didn't keep that symmetry.", "One compound that might be among its lowest competing phases, Gd₄Mo₄O₁₁ (from the Materials Project, space group Pbam, with 76 atoms in its primitive cell), went uncalculated, so the energy above the hull may be too low.", "The electrons with a U may settle in several states, and this is the lowest that a search found in this cell."]}, "run_times": {"this_property": ["r²SCAN+U single point with electric field gradients (22 atoms, 5×5×5 k-mesh, spin-polarised): 58 s on 16 vCPUs (Intel Xeon).", "r²SCAN+U single point (22 atoms, 5×5×5 k-mesh, spin-polarised): 20 s on 16 vCPUs (AMD EPYC).", "Together these used 21 vCPU-minutes."]}}